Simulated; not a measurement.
{"formula": "V4MnRu3", "space_group": "P4/mmm", "property": "magnetic ground state among collinear orders", "method": {"name": "r²SCAN", "program": "dft", "known_error": "On metals of V to Ni other than oxides and halides in our tests, it told rightly whether a magnet has a net moment or is an antiferromagnet in 82 of 96, made strong magnets' net moments 14% too large on average, and gave moments to 13 of 22 that have no magnetic order. Its competing phases and elements may have used any of our builds. Put on one zero, their energies agreed within 0.13 meV per atom in nine of ten, but about one magnetic run in fifty ended in another state."}, "notes": ["The moments are spins alone, and a site's is that within a sphere whose radius is about 0.4 of its atom's shortest bond.", "A label such as V1 counts that element's sites, in the structure's order.", "The polarisation is averaged over about 0.1 eV.", "Moments that are too large can reverse the polarisation's sign, as they do in iron.", "In our tests r²SCAN made most magnetic metals' net moments too large, a few by over half. A weak moment can be several times too large, and even a large one may not be real."], "caution": "Some of these results are doubtful; see the notes after them.", "structure": {"cell": {"a": 2.988, "c": 11.95}, "sites": [["V", "2g", 0, 0, 0.1208], ["V", "2g", 0, 0, 0.3742], ["Mn", "1c", 0.5, 0.5, 0], ["Ru", "1d", 0.5, 0.5, 0.5], ["Ru", "2h", 0.5, 0.5, 0.2496]], "relaxed_in": "r²SCAN", "starting_structure": "a calculated one from the Alexandria database"}, "values": {"magnetic_order": "ferrimagnetic", "kind_of_order_is_decided_in_this_method": true, "net_moment_μB_per_formula_unit": 1.84, "magnetisation_T": 0.2, "site_moments_μB": {"V1": 1.43, "V2": 0.85, "Mn": -2.55, "Ru1": -0.22, "Ru2": -0.29}, "spin_polarisation_at_fermi_level_percent": 54, "list_of_orders": [{"order": "the ground state's order (spins opposed in all of the Mn–V1 pairs at 2.56 Å, none of the V2–V2 pairs at 2.99 Å and none at 3.01 Å)", "energy_meV_per_magnetic_atom": 0}, {"order": "spins opposed in all of the Mn–V1 pairs at 2.56 Å, none of the V2–V2 pairs at 2.99 Å and all at 3.01 Å", "energy_meV_per_magnetic_atom": 23}, {"order": "spins opposed in half of the V2–V2 pairs at 2.99 Å and none at 3.01 Å (0.6 μB on only half of the V and no moment on Mn)", "energy_meV_per_magnetic_atom": 83}]}, "ground_state": {"method": "r²SCAN", "program": "dft", "energy_above_hull_meV_per_atom": 53}, "notes_on_the_results": {"notes": ["By their coarse meshes of k-points, the list's energies can be several meV off.", "Spins are opposed in all of the Mn–V1 pairs at 2.56 Å and in none of the V1–V1 pairs at 2.89 Å.", "This is the lowest state found from 35 collinear starts. The list's distances and energies, per V or Mn atom, are from rougher runs with fewer k-points, on the structure relaxed from parallel spins. Some spins of a parallel start turned over by themselves, so there is no relaxed parallel state to compare with. The list leaves out further states, from +85 up."]}}